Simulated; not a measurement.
{"fragment": "Ru(CH2C(CH)CH2)(CO)3", "formula": "RuC7H5O3", "face": "Ru(10-15)", "about": "Part of a network of reactions for the thermal atomic layer deposition of Ru on itself. The slab was cut from the crystal at rev-vdW-DF2's lattice (a = 2.711, c = 4.276 Å), and is 7.2 Å thick, with its lowest 50% of atoms held. It has narrow (0001) terraces, between steps of both close-packed sorts. In rev-vdW-DF2's tests of this slab with Cl, CO and an adatom, a finer k-mesh than the energies' moved an energy of adsorption by up to 0.01 eV (0.6%), a wider cell (where the site was the same) by 0.01 eV (0.6%), and more held layers by 0.13 eV (7.0%), where the percentages are of those energies' mean size.", "method": "Plane-wave PAW DFT. rev-vdW-DF2 made the structures and vibrations, from starts that learned potentials proposed, and r²SCAN+rVV10, optB88-vdW and RPBE are single points on those structures. optB88-vdW is close kin to rev-vdW-DF2, so their agreement shows little, and RPBE has no dispersion, so it binds large fragments too weakly. A star marks what is adsorbed. Each fragment is alone in its cell on a clean face, where a film that grows is crowded and rough. Energies are electronic, with no zero-point energy unless they say so. The slab is Ru100, with its lowest 50 atoms held, in a cell of 1.69 nm² by 25 Å, with a dipole correction. Its k-mesh is 2×2 shifted for structures and 2×2 shifted for energies, which are extrapolated from a Gaussian smearing of 0.2 eV. Each energy had a search for lower electronic states. rev-vdW-DF2's also tested for a magnet, and the other methods have spin only where it found one. Free molecules and solids were relaxed in rev-vdW-DF2 too, in cells and meshes of their own, and each method has one cutoff for them and the slab. Atoms count as bonded within 1.22 times the sum of their covalent radii plus 0.1 Å, and hollows of different stacking aren't told apart. Wavenumbers are with the slab held still, so by the reduced mass the stretch of a bond to one of its atoms is too low, by up to about half where that atom is much the lighter.", "search": "The learned potential PET-MAD relaxed 112 starts, which were made by docking it at random sites. It then tried 96 changes to the lowest. Another learned potential relaxed 144 more starts. DFT relaxed 4 of the proposed structures.", "known_errors": ["Against 9 binding energies of H, O and small molecules on Ru, Rh and Ir, derived from measurements, the mean absolute error was 0.33 eV (29% of the mean size) in rev-vdW-DF2, 0.49 (43%) in r²SCAN+rVV10, 0.33 (29%) in optB88-vdW and 0.29 (25%) in RPBE. In rev-vdW-DF2, all of them were too strong. RPBE's error is mostly that of NH₃ and two alkanes, which it binds too weakly or not at all. In rev-vdW-DF2, 7 differences between them of over 0.2 eV (0.61 on average) were 25% off, and 100% had the right sign. So rev-vdW-DF2 missed our pass mark (0.2 eV and 25%, with differences under 50% off and 85% right in sign). Trends between faces are barely tested. No measured case had a halogen, a precursor or a large ligand, or was on Mo or a compound.", "In all 26 whole reactions that were checked against tabulated enthalpies (of metal halides, carbonyls and RuO₄), all four methods put the way from the gaseous precursor to the film too far uphill, by a mean 1.6 to 1.9 eV a molecule (47% to 57% of the mean size). Their spread doesn't show this error, and how it's shared among the steps is unknown.", "A random 75 early fragments were searched again, about three times as hard and from another seed. In rev-vdW-DF2 that found a state over 0.1 eV lower (3% of a mean formation energy) in 6 of them, by at most 0.8 eV. The larger ones among them had had about 50 to 65 starts on PET-MAD, where later ones have 112."], "first_starts_that_became_something_else_on_PET-MAD": {"Ru(CH2C(CH)CH2)(CO)2* + CO*": 44, "Ru(CH2C(CH)CH2)(CO)* + 2 CO*": 10, "Ru(CH2C(C)CH2)(CO)2* + CO* + H*": 2, "Ru(CH2C(CH)CH)(CO)2* + CO* + H*": 1, "others": 3}, "formation_energy_eV": {"reaction": "Ru(solid) + 7 CH4(g) + 3 H2O(g) → Ru(CH2C(CH)CH2)(CO)3* + 14.5 H2(g)", "rev-vdW-DF2": 5.48, "r²SCAN+rVV10": 6.18, "optB88-vdW": 5.34, "RPBE": 8.4, "range": "3.06 eV, 48% of their mean size (0.84 eV without RPBE)", "signs": "agree"}, "in_rev-vdW-DF2": {"bonded": "Ru to 5 Ru; C to 1 Ru (×6); O to 1 Ru", "bonds_to_the_slab_Å": {"Ru1–Ru(s)": [2.75, 2.75, 2.85, 2.99, 3.04], "C2–Ru(s)": [2.09], "C4–Ru(s)": [2.46], "C5–Ru(s)": [2.15], "C8–Ru(s)": [2.16], "C11–Ru(s)": [1.98], "O12–Ru(s)": [2.31], "C13–Ru(s)": [2.05]}, "own_bonds_Å": {"Ru1–C2": 2.12, "C2–C4": 1.47, "C4–C5": 1.46, "C4–C8": 1.44, "Ru1–C11": 2.05, "C11–O12": 1.23, "Ru1–C13": 2.05, "C13–O14": 1.19, "Ru1–C15": 1.88, "C15–O16": 1.16}, "bader_charge_e": -1.1, "bader_charges_e": {"Ru1": 0.56, "C2": -0.34, "C4": -0.05, "C5": -0.17, "C8": -0.17, "C11": 0.55, "O12": -1.1, "C13": 0.7, "O14": -1.09, "C15": 0.96, "O16": -1.1}, "work_function_eV": {"clean": 4.87, "with_it": 5.07}, "d_band_centre_of_the_bonded_atoms_when_clean_eV": -1.41, "largest_move_of_a_slab_atom_Å": 0.13, "wavenumbers_cm-1": "40 59 72 78 92 103 128 133 190 205 237 279 328 343 348 356 373 385 405 409 439 467 486 511 555 598 602 649 681 839 848 865 923 980 998 1106 1261 1289 1398 1411 1502 1722 1989 2740 2957 2984 3049 3064", "poses_and_their_eV_above_it_on_the_structures_mesh": [["Ru to 5 Ru; C to 1 Ru (×6); O to 1 Ru", 0.0], ["Ru to 5 Ru; C to 2 Ru (×2); C to 1 Ru (×4); O to 1 Ru", 0.05]], "structure_Å": "Ru1 0.00 0.00 0.99; C2 -1.09 -1.80 1.21; H3 -0.39 -2.65 1.39; C4 -2.41 -2.06 1.81; C5 -3.41 -1.01 1.98; H6 -3.01 -0.01 2.15; H7 -4.23 -1.27 2.66; C8 -2.71 -3.43 2.13; H9 -3.65 -3.63 2.65; H10 -1.87 -4.06 2.43; C11 -0.02 2.05 1.04; O12 -0.56 3.02 1.56; C13 1.74 -0.95 1.52; O14 2.09 -1.65 2.41; C15 -0.48 0.20 2.80; O16 -0.77 0.31 3.91; Ru(s) -0.51 1.00 -1.52; Ru(s) 0.82 -1.41 -1.51; Ru(s) -1.76 -1.27 -0.71; Ru(s) 1.57 2.10 -0.14; Ru(s) 2.82 -0.32 -0.10; Ru(s) -3.09 -3.58 0.01; Ru(s) -4.32 -1.11 0.04; Ru(s) 0.22 4.43 -0.10"}, "doubts": ["Some of these results are doubtful; see the notes after them."], "notes_on_the_results": {"doubts": ["In DFT 1 of its 4 starts didn't stay whole, and the lowest of those became Ru(CH2C(CH)CH2)(CO)2* + CO*, so this minimum may be a high and short-lived one, whose energy is no guide to how strongly the face binds it."]}, "run_times": ["a search for a fragment's poses with the learned potential PET-MAD (116 atoms): 1,899 s on 16 vCPUs (Intel Xeon).", "relaxations with a learned potential, and not DFT (116 atoms): 48 s on one shared H100.", "rev-vdW-DF2 relaxation of a slab, 5 runs (100 to 116 atoms): 60 to 1,353 s each on 16 vCPUs (AMD EPYC, Intel Xeon).", "rev-vdW-DF2 single point on a slab, with a search for lower electronic states, 4 runs (100 to 116 atoms): 44 to 775 s each on 16 vCPUs (AMD EPYC, Intel Xeon).", "r²SCAN+rVV10 single point on a slab, with a search for lower electronic states, 2 runs (100 to 116 atoms): 226 to 638 s each on 16 vCPUs (AMD EPYC, Intel Xeon).", "optB88-vdW single point on a slab, with a search for lower electronic states, 2 runs (100 to 116 atoms): 54 to 79 s each on 16 vCPUs (AMD EPYC).", "RPBE single point on a slab, with a search for lower electronic states, 2 runs (100 to 116 atoms): 59 to 114 s each on 16 vCPUs (AMD EPYC, Intel Xeon).", "rev-vdW-DF2 force constants of an adsorbate by finite differences in the DFT code, 3 runs (116 atoms): 1,079 to 2,788 s each on 16 vCPUs (AMD EPYC, Intel Xeon)."]}